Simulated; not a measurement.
{"formula": "MnSb2S4", "space_group": "C2/m", "property": "Bader charges", "method": {"name": "r²SCAN+rVV10, with Bader's analysis of the density", "program": "our DFT code", "known_error": "In our tests on over 100 crystals, our DFT code's and VASP's mean charges of an element differed by 0.01 e in the median, and by about 0.3 e at most, in perchlorates, where our DFT code's match a calculation with all the electrons."}, "notes": ["Sites are numbered by element in the order of the structure's list, and are given only where an element's atoms differ by 0.05 e or more.", "A Bader charge is not an oxidation state: in a salt it's usually smaller, and in an alloy it also counts how the atoms share the space.", "Our own script averages the atoms' charges, and gives any maximum of the density on a bond between two like atoms of a non-metal or metalloid to those atoms.", "The values leave out spin–orbit coupling.", "The remaining notes are on the crystal's structure and ground state.", "A crystal with this formula and space group has been made, but this one began from another, predicted structure, and needn't have the same arrangement of atoms.", "A non-collinear magnetic order, of which none was calculated, may be lower.", "Without a U, the gap in r²SCAN+rVV10 of a compound with moments on an open d shell can be several times too narrow.", "r²SCAN+rVV10 can choose the wrong magnetic order, or give one to a crystal that really has none."], "values": {"mean_charges_e": {"Mn": 1.28, "Sb": 1.27, "S": -0.96}, "charges_of_unlike_sites_e": {"S1": -0.91, "S2": -1.0}, "mean_basin_volumes_Å3": {"Mn": 11.3, "Sb": 23.8, "S": 27.6}}, "structure": {"cell": {"a": 12.422, "b": 3.788, "c": 7.92, "beta": 108.21}, "sites": [["Mn", "2a", 0, 0, 0], ["Sb", "4i", 0.2446, 0, 0.7578], ["S", "4i", 0.136, 0, 0.3152], ["S", "4i", 0.3776, 0, 0.0659]], "relaxed_in": "r²SCAN+rVV10", "starting_structure": "a guess, made by putting other elements into another crystal's structure, and relaxing or resizing it with learned potentials"}, "ground_state": {"method": "r²SCAN+rVV10", "program": "our DFT code", "energy_above_hull_meV_per_atom": 13, "magnetic_order": "antiferromagnetic"}, "notes_on_the_results": {"notes": ["The basins leave out 4% of the cell, where the density is under 0.001 electrons per bohr³.", "The remaining notes are on the crystal's structure and ground state.", "Another structure of this formula, a measured one (COD 9011491) in space group Pnma, lies 11 meV per atom below the crystal."]}, "run_times": {"this_property": ["Our DFT code, r²SCAN+rVV10 single point with Bader charges (14 atoms, 120 k-points, spin-polarised): 37 s on 16 vCPUs (AMD EPYC)."]}}